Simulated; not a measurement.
{"formula": "HfNiRh2", "space_group": "P4/mmm", "property": "relaxed structure and formation energy", "method": {"name": "r²SCAN", "program": "dft", "known_error": "On magnetic metals in our tests, it missed measured formation enthalpies by 0.08 eV per atom and volumes by 2% on average. Its competing phases and elements may have used one too. Put on one zero, their energies agreed within 0.13 meV per atom in nine of ten, but about one magnetic run in fifty ended in another state."}, "notes": ["A learned potential took the relaxation's first steps, and DFT finished it. No distortion of lower symmetry was looked for, except any that an order of spins or orbitals brings, so the crystal may be unstable against one.", "The values with spin–orbit coupling rest on a further run, with no atom moved and the spins started along c. All the others leave it out.", "The hull is built from a list of measured and predicted phases of these elements, in the same method. Most of those were relaxed by a learned potential and then loosely by DFT, which in a few left the potential's cell as it was.", "In our tests the cohesive energies of 22 transition metals missed by 0.4 eV per atom on average, and a compound carries its elements' errors in proportion.", "The states at the Fermi level are averaged over about 0.1 eV.", "The formation energy is relative to hcp Hf, ferromagnetic fcc Ni and fcc Rh.", "r²SCAN can give a metal moments that are too large, or that the real one lacks, and can choose the wrong order."], "structure": {"cell": {"a": 3.916, "c": 3.743}, "sites": [["Hf", "1a", 0, 0, 0], ["Ni", "1c", 0.5, 0.5, 0], ["Rh", "2e", 0, 0.5, 0.5]], "relaxed_in": "r²SCAN", "before_relaxation": {"source": "a calculated one from the Alexandria database", "space_group": "P4/mmm", "cell": {"a": 3.95, "c": 3.764}, "sites": [["Hf", "1a", 0, 0, 0], ["Ni", "1c", 0.5, 0.5, 0], ["Rh", "2e", 0, 0.5, 0.5]]}}, "values": {"formation_energy_eV_per_atom": -0.692, "energy_above_hull_meV_per_atom": 2, "cohesive_energy_eV_per_atom": 6.17, "band_gap_eV": 0.0, "states_at_fermi_level_per_eV_per_atom": 0.76, "unenhanced_sommerfeld_coefficient_mJ_per_K2_per_mol_of_atoms": 1.79, "density_g_per_cm3": 12.82, "volume_Å3_per_atom": 14.35, "magnetic_order": "ferromagnetic", "kind_of_order_is_decided_in_this_method": true, "net_moment_μB_per_formula_unit": 0.97, "formation_energy_with_spin_orbit_eV_per_atom": -0.693, "band_gap_with_spin_orbit_eV": 0.0, "states_at_fermi_level_with_spin_orbit_per_eV_per_atom": 0.78, "dimensions_of_bonding": 3, "is_polar": false, "nearest_neighbours_Å": {"Hf–Rh": 2.71, "Ni–Rh": 2.71}, "neighbours": {"Hf": "8 Rh at 2.71 Å and 4 Ni at 2.77 Å [cuboctahedron]", "Ni": "8 Rh at 2.71 Å and 4 Hf at 2.77 Å [cuboctahedron]", "Rh": "4 Hf at 2.71 Å, 4 Ni at 2.71 Å and 4 Rh at 2.77 Å [cuboctahedron]"}, "shortest_distances_of_other_pairs_Å": {"Hf–Hf": 3.74, "Ni–Ni": 3.74}, "lowest_mixture_of_other_formulas": [{"formula": "Hf2Ni3Rh3", "space_group": "Pmmm", "share_of_atoms": 0.667, "formation_energy_eV_per_atom": -0.651, "structure_is_from": "Alexandria"}, {"formula": "HfRh3", "space_group": "Pm-3m", "share_of_atoms": 0.333, "formation_energy_eV_per_atom": -0.779, "structure_is_from": "the Materials Project"}], "energy_above_that_mixture_meV_per_atom": 2}, "notes_on_the_results": {"notes": ["Learned potentials relaxed some other structures of this formula and put them higher, and DFT didn't calculate them. The nearest is in space group Fm-3m, and is estimated to lie about 135 meV per atom higher.", "The relaxed crystal is itself among the listed phases, one from Alexandria."]}, "run_times": {"relaxation_and_ground_state": ["The learned potential PET-OMat, first guess at the structure, which DFT may not use (4 atoms): 32 s on 4 vCPUs (AMD EPYC).", "r²SCAN single point, 9 runs: from 7 s (4 atoms, 588 k-points, light settings) to 26 s (8 atoms, 294 k-points, spin-polarised, light settings) on 4 vCPUs (AMD EPYC), summing to 2.1 min.", "r²SCAN single point (8 atoms, 1,728 k-points, spin-polarised): 29 s on 16 vCPUs (AMD EPYC).", "r²SCAN relaxation (4 atoms, 640 k-points, spin-polarised, 5 steps): 17 s on 4 vCPUs (AMD EPYC).", "r²SCAN relaxation (4 atoms, 3,456 k-points, spin-polarised, 5 steps): 16 s on 16 vCPUs (AMD EPYC).", "r²SCAN single point, 4 runs (8 atoms, spin-polarised, light settings): from 85 s (300 k-points) to 1.9 min (320 k-points) on 4 vCPUs (AMD EPYC), summing to 6.8 min.", "r²SCAN single point with band energies (4 atoms, 3,456 k-points, bands at 333 k-points, spin-polarised): 17 s on 16 vCPUs (AMD EPYC).", "r²SCAN single point with density of states (4 atoms, 2,662 k-points, spin-polarised): 30 s on 4 vCPUs (AMD EPYC).", "r²SCAN+SOC single point with density of states (4 atoms, 2,662 k-points): 1.7 min on 16 vCPUs (AMD EPYC).", "Together these used 84 vCPU-minutes."]}}